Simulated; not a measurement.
{"step": "Ru(Me-amd)2(CO)2* → Ru(Me-amd)(CO)2* + Me-amd*", "covered_by": "H*, 16 in the cell, or 10.1 a nm²", "abbreviations": {"Me-amd": "N,N'-dimethylacetamidinate, C4H9N2"}, "face": "Ru(0001)", "about": "Part of a network of reactions for the thermal atomic layer deposition of Ru on itself. The slab was cut from the crystal at rev-vdW-DF2's lattice (a = 2.711, c = 4.276 Å), and is 6.4 Å thick, with its lowest 50% of atoms held. In rev-vdW-DF2's tests of this slab with Cl, CO and an adatom, a finer k-mesh than the energies' moved an energy of adsorption by up to 0.01 eV (0.5%), a wider cell (where the site was the same) by 0.01 eV (0.6%), and more held layers by 0.07 eV (3.3%), where the percentages are of those energies' mean size.", "method": "Plane-wave PAW DFT in our DFT code. rev-vdW-DF2 made the structures and vibrations, from starts that learned potentials proposed, and r²SCAN+rVV10, optB88-vdW and RPBE are single points on those structures. optB88-vdW is close kin to rev-vdW-DF2, so their agreement shows little. RPBE has no dispersion, so it binds large fragments too weakly, to the slab and to each other. A star marks what is adsorbed. Energies are electronic, with no zero-point energy unless they say so. PET-MAD ran with D3 dispersion. The slab is Ru100, with its lowest 50 atoms held, in a cell of 1.59 nm² by 27.5 Å, with a dipole correction. Its k-mesh is 2×2 shifted for structures and 3×3 shifted for energies, which are extrapolated from a Gaussian smearing of 0.2 eV. Each energy had a search for lower electronic states. rev-vdW-DF2's also tested for a magnet, and the other methods have spin only where it found one. In a bond or a structure the slab's atoms are marked (s) and the layer's (l), and z is from the slab's highest atom under the layer alone. Atoms count as bonded within 1.22 times the sum of their covalent radii plus 0.1 Å, and hollows of different stacking aren't told apart. Wavenumbers are with the slab held still, so by the reduced mass the stretch of a bond to one of its atoms is too low, by up to about half where that atom is much the lighter. The layer is held still too, so the stretch of a heavy atom's bond to one of its light atoms can be several times too low. The layer's copies are spectators, and whatever the equation names is added to them. Every structure has that same count, which stay whole on the slab but are arranged anew, and its energy is taken against the layer alone, as its own search arranged it, which needn't be the lowest way. What is added can squeeze the spectators into the rest of a small cell, which can cost more than on a wide face at this coverage. Only a metal atom that is added, bare or in a complex, may bond to spectators, and not if one of its ligands is their like. Any other bond to one counts as another species, and so as another step. Whether such a layer would form, or last at a process's temperature, isn't tested here. Each reactant and product is at its lowest found, in a cell of its own with the whole layer. But Ru(Me-amd)2(CO)2* was sought by landing the free molecule, so a lower form may lie behind a barrier. A path may pass through such a form, and the values still count from the given one.", "the_layer_alone_in_rev-vdW-DF2": {"copies_by_their_bonds": {"H to 3 Ru": 16}}, "search": "The learned potential PET-MAD began 32 scans, tried tops in 112 further arrangements of the spectators, and refined the lowest. A further search put DFT's top on the clean face among the spectators. Another search began from a low pose of Ru(Me-amd)2(CO)2* that DFT had relaxed. DFT tried only the lowest few paths, and a lower one may exist. Moves between sites, of the spectators too, are taken to be faster than the step.", "known_errors": ["Against 15 barriers of small molecules on Ru, Rh, Ir and NiAl, derived from measurements (three are those of functionals that match molecular beams, one of them RPBE), the mean absolute error was 0.41 eV (46% of the mean size) in rev-vdW-DF2, 0.50 (55%) in r²SCAN+rVV10, 0.35 (39%) in optB88-vdW and 0.16 (18%) in RPBE. On average rev-vdW-DF2 put the 7 from the gas 0.56 eV (77%) too low, the 5 splittings on the surface 0.29 eV (31%) too low and the 3 recombinations 0.28 eV (22%) too high. In rev-vdW-DF2, 29 differences between them of over 0.2 eV (0.87 on average) were 58% off, and 86% had the right sign. So rev-vdW-DF2 missed our pass mark (0.2 eV and 25%, with differences under 50% off and 85% right in sign). RPBE met it. Trends between faces are barely tested. No measured case had a halogen, a precursor or a large ligand, or was on Mo or a silicide.", "In all 26 whole reactions that were checked against tabulated enthalpies (of metal halides, carbonyls and RuO₄), all four methods put the way from the gaseous precursor to the film too far uphill, by a mean 1.6 to 1.9 eV a molecule (47% to 57% of the mean size). Their spread doesn't show this error, and how it's shared among the steps is unknown.", "That check is of clean faces. Among spectators only two values were checked, water's binding among O on Ru and CO's barrier to burning among O on Rh (with 0.44 of a layer, against the measured 0.5), and the mean absolute error was 0.18 eV (20% of the mean size) in rev-vdW-DF2, 0.33 (37%) in r²SCAN+rVV10, 0.18 (21%) in optB88-vdW and 0.27 (30%) in RPBE. These are too few for a pass.", "A lower arrangement may exist. A fragment that is no step's reactant has seldom had such a start.", "Of 161 random states and tops on covered faces, a search twice as long from another seed found one lower by over 0.1 eV for 29 (18%), by 1.12 eV at most, and only a higher one for 25. It found one for 1 of the 2 that had none.", "In 14 random cases with no spin in the narrower cells, VASP's r²SCAN+rVV10 gave the saddles' heights over their two ends within 0.008 eV of this program's on average (1.0% of their mean size), and 0.04 eV at worst."], "outcome": "The top is a saddle that was converged on DFT's forces, with a negative curvature along its mode. DFT relaxations from its two sides gave the structures before and after it. Those could stop at 0.05 eV/Å, so either may be a shelf and no true minimum.", "top_above_the_reactants_eV": {"covered": {"rev-vdW-DF2": 0.4, "r²SCAN+rVV10": 0.46, "optB88-vdW": 0.34, "RPBE": 0.13, "range": "0.33 eV, 99% of their mean size (0.12 eV without RPBE)"}, "clean": {"rev-vdW-DF2": 0.33, "r²SCAN+rVV10": 0.4, "optB88-vdW": 0.22, "RPBE": -0.04}}, "top_above_the_free_molecule_eV": {"covered": {"rev-vdW-DF2": -3.23, "r²SCAN+rVV10": -3.93, "optB88-vdW": -3.23, "RPBE": 0.58, "range": "4.51 eV, 164% of their mean size (0.70 eV without RPBE)", "signs": "differ, but only by RPBE's"}, "clean": {"rev-vdW-DF2": -4.39, "r²SCAN+rVV10": -5.13, "optB88-vdW": -4.39, "RPBE": -0.83}}, "rise_of_the_top_from_the_clean_face_eV": {"rev-vdW-DF2": 1.16, "r²SCAN+rVV10": 1.2, "optB88-vdW": 1.16, "RPBE": 1.41, "range": "0.25 eV, 20% of their mean size (0.04 eV without RPBE)", "signs": "agree"}, "entrance": "PET-MAD pressed the molecule through the layer onto the slab and lifted it off in several ways, and DFT relaxed only the highest point of the lowest one or two, with the height of its centre held and springs that keep its bonds from stretching far, which can raise it. A point whose layer then moved by over 0.8 Å is passed over, so the easiest way in may be lower. It lay 2.4 Å from the slab, and at -0.68 eV against the free molecule in rev-vdW-DF2. So no clear barrier over the gas was seen, but the potential may hide one further in.", "rates": {"about": "By transition-state theory, at kT/h over the highest in free energy of the top and the two sides, with no tunnelling, diffusion or count of equivalent paths. Where two fragments meet, a constant is per site, and is to be multiplied by both coverages. The adsorbate's atoms vibrate harmonically on a rigid slab, with imaginary modes and those under 50 cm⁻¹ raised to that, which understates the entropy of what is loosely bound. They leave out the layer's own vibrations and the entropy of its arrangements. The products apart have no energy here, so no rise to them is counted.", "°C": [200, 300, 400], "forward": {"rev-vdW-DF2_zero_point_change_to_the_top_eV": -0.06, "rev-vdW-DF2_prefactor_over_the_top_at_300_°C_per_s": "6.6e+13", "log10_rate_constant_per_s": {"rev-vdW-DF2": [10.0, 10.8, 11.3], "r²SCAN+rVV10": [9.4, 10.2, 10.8], "optB88-vdW": [10.7, 11.3, 11.7], "RPBE": [13.0, 13.1, 13.1], "range": [3.6, 2.9, 2.3], "range_without_RPBE": [1.3, 1.1, 0.9]}}, "from_the_gas": {"about": "Of an ideal gas that is trapped at every collision, and then either leaves or takes this step, on 15 sites a nm². It assumes a free way to where the path begins, which may be a ready hole in the layer, so the real chance may be orders of magnitude lower.", "collisions_per_site_and_s_at_10_Pa": [4500.0, 4100.0, 3700.0], "log10_chance_per_collision_if_the_way_in_is_free": {"rev-vdW-DF2": [0.0, 0.0, 0.0], "r²SCAN+rVV10": [0.0, 0.0, 0.0], "optB88-vdW": [0.0, 0.0, 0.0], "RPBE": [-18.3, -17.2, -16.5], "range": [18.3, 17.2, 16.5], "range_without_RPBE": [0.0, 0.0, 0.0]}}}, "in_rev-vdW-DF2": {"apart": {"Ru(Me-amd)2(CO)2*": "Ru to 2 Ru; N to 1 Ru (×3); N to 2 Ru; C to 1 Ru"}, "along_the_path": {"before": {"eV_against_the_top_on_the_structures_mesh": -0.36, "parting_Ru1–N27_Å": 2.21, "bonded": "Ru to 2 Ru; N to 2 Ru; N to 1 Ru (×3); C to 1 Ru"}, "top": {"eV_against_the_top_on_the_structures_mesh": 0.0, "parting_Ru1–N27_Å": 2.89, "bonded": "Ru to 3 Ru; N to 1 Ru (×4); C to 1 Ru"}, "after": {"eV_against_the_top_on_the_structures_mesh": -0.13, "parting_Ru1–N27_Å": 3.5, "bonded": "Ru to 3 Ru; N to 1 Ru (×4); C to 1 Ru"}}, "at_the_top": {"bonds_to_the_slab_Å": {"Ru1–Ru(s)": [2.68, 2.74, 2.93], "N6–Ru(s)": [2.12], "N12–Ru(s)": [2.15], "N21–Ru(s)": [2.14], "N27–Ru(s)": [2.11], "C34–Ru(s)": [2.05]}, "own_bonds_Å": {"C2–N6": 1.46, "Ru1–C7": 2.27, "N6–C7": 1.36, "C7–C8": 1.51, "Ru1–N12": 2.07, "C7–N12": 1.4, "N12–C13": 1.47, "C17–N21": 1.47, "N21–C22": 1.33, "C22–C23": 1.51, "C22–N27": 1.35, "N27–C28": 1.46, "Ru1–C32": 1.87, "C32–O33": 1.17, "Ru1–C34": 1.99, "C34–O35": 1.2}, "bader_charge_e": -0.73, "bader_charges_e": {"Ru1": 0.66, "C2": 0.32, "N6": -1.03, "C7": 0.78, "C8": 0.03, "N12": -0.99, "C13": 0.31, "C17": 0.32, "N21": -1.08, "C22": 1.0, "C23": 0.01, "N27": -1.07, "C28": 0.32, "C32": 0.83, "O33": -1.13, "C34": 0.68, "O35": -1.12}, "work_function_eV": {"the_layer_alone": 5.28, "with_it": 4.09}, "wavenumbers_cm-1": "99i 48 56 70 84 94 100 105 110 122 130 133 139 155 167 196 212 217 225 232 241 247 263 273 291 296 308 345 380 389 395 414 430 439 447 451 465 487 511 512 522 529 540 598 608 759 802 936 953 995 1001 1016 1019 1061 1066 1076 1084 1086 1090 1103 1120 1122 1122 1288 1334 1336 1352 1359 1369 1386 1390 1392 1396 1406 1413 1416 1418 1422 1426 1430 1444 1453 1457 1460 1474 1686 1892 2863 2881 2895 2924 2927 2933 2949 2961 2963 2978 2981 3010 3029 3032 3036 3052 3060 3083", "to_the_nearest_spectators_Å": ["H14–H(l) 2.04", "H18–H(l) 2.18", "N21–H(l) 2.33"], "structure_Å": "Ru1 0.00 0.00 2.24; C2 -3.39 0.75 2.80; H3 -3.85 -0.05 2.18; H4 -3.07 0.28 3.75; H5 -4.17 1.51 2.98; N6 -2.25 1.31 2.06; C7 -1.25 1.80 2.83; C8 -1.51 2.36 4.20; H9 -0.83 1.98 4.97; H10 -1.38 3.46 4.15; H11 -2.54 2.17 4.52; N12 -0.03 2.07 2.19; C13 0.97 2.79 2.99; H14 1.96 2.57 2.59; H15 0.95 2.47 4.05; H16 0.80 3.88 2.92; C17 -3.41 -2.83 3.07; H18 -4.22 -2.24 2.63; H19 -3.18 -2.41 4.06; H20 -3.80 -3.86 3.20; N21 -2.24 -2.79 2.19; C22 -1.08 -3.13 2.75; C23 -1.05 -3.82 4.09; H24 -0.24 -4.57 4.11; H25 -0.86 -3.12 4.92; H26 -1.99 -4.34 4.29; N27 0.08 -2.89 2.10; C28 1.32 -3.26 2.79; H29 1.34 -2.90 3.83; H30 2.17 -2.80 2.28; H31 1.48 -4.35 2.77; C32 0.02 -0.47 4.05; O33 0.05 -0.77 5.18; C34 1.96 -0.28 2.02; O35 2.90 -0.30 2.75; Ru(s) -1.25 -0.46 -0.08; Ru(s) 0.13 1.94 0.05; Ru(s) 1.53 -0.47 0.02; Ru(s) -2.56 1.83 0.04; Ru(s) -2.51 -2.77 0.07; Ru(s) 0.15 -2.81 0.00; H(l) 2.84 3.46 0.98; H(l) -5.29 -1.25 1.01; H(l) -3.99 -3.63 0.90"}}, "notes": ["The two faces' tops are bound in unlike ways, so their difference includes a change of path.", "Where a top lies below the reactants or the products, the barrier is only the rise to the higher of those.", "In RPBE the reactant lies above the free molecule at this structure, so barriers and rates from that state mean little there."], "run_times": ["a search for a fragment's layers with the learned potential PET-MAD (138 atoms): 2,236 s on 16 vCPUs (AMD EPYC).", "anneals by molecular dynamics, and relaxations with a learned potential, and not DFT (116 atoms): 110 s on one shared H100.", "relaxations with a learned potential, and not DFT (116 atoms): 1 s on one shared H100.", "rev-vdW-DF2 relaxation of a slab in our DFT code, 5 runs (116 atoms): 65 to 217 s each on 16 vCPUs (AMD EPYC, Intel Xeon).", "rev-vdW-DF2 single point on a slab in our DFT code, with a search for lower electronic states, 3 runs (116 atoms): 39 to 868 s each on 16 vCPUs (AMD EPYC).", "a search for a fragment's poses with the learned potential PET-MAD (135 atoms): 962 s on 16 vCPUs (AMD EPYC).", "a search for a step's saddles with the learned potential PET-MAD, 5 runs (135 to 151 atoms): 1,501 to 4,151 s each on 16 vCPUs (AMD EPYC, Intel Xeon).", "a search for a fragment's poses among spectators with the learned potential PET-MAD (151 atoms): 1,421 s on 16 vCPUs (AMD EPYC).", "rev-vdW-DF2 search for a saddle and its ends in our DFT code, with the learned potential PET-MAD choosing the steps, 3 runs (151 atoms): 1,858 to 3,507 s each on 16 vCPUs (AMD EPYC, Intel Xeon).", "r²SCAN+rVV10 single point on a slab in our DFT code, with a search for lower electronic states, 2 runs (116 to 151 atoms): 326 to 1,096 s each on 16 vCPUs (AMD EPYC, Intel Xeon).", "optB88-vdW single point on a slab in our DFT code, with a search for lower electronic states, 2 runs (116 to 151 atoms): 128 to 163 s each on 16 vCPUs (AMD EPYC).", "RPBE single point on a slab in our DFT code, with a search for lower electronic states, 2 runs (116 to 151 atoms): 71 to 106 s each on 16 vCPUs (AMD EPYC).", "a run of our DFT code that needed more memory (151 atoms): 403 s on 16 vCPUs (AMD EPYC).", "rev-vdW-DF2 single point on a slab in our DFT code, with a search for lower electronic states (151 atoms): 501 s on 32 vCPUs (AMD EPYC).", "rev-vdW-DF2 force constants of an adsorbate by finite differences in our DFT code, 6 runs (151 atoms): 1,600 to 5,273 s each on 16 vCPUs (AMD EPYC, Intel Xeon)."]}